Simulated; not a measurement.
{"material": "amorphous SiO₂/largely crystalline HfO₂ with an oxide layer of 75% Po and 25% La", "family": "dipole layers between amorphous silica and largely crystalline hafnia", "design": {"dopant": "La", "codopant": "Po", "share": 75}, "added_cations_1e14_per_cm2": {"La": 1.81, "Po": 5.44}, "method": "Learned potentials made this structure. NEP89 quenched the two films, and PET-MAD relaxed them, and then, with every mass set to 25 u, melted the middle of the stack at 5000 K, held it at 3200 K for 4.5 ps, cooled it to 1400 K in 9 ps and then to 100 K, and relaxed it. r²SCAN at 500 eV (PAW, Γ point, dipole correction) then relaxed it for up to 12 steps, towards 0.12 eV/Å. Atoms tagged 0 stayed where the potentials put them, and those tagged 2 moved as one body. The undoped stacks' and crystalline oxides' values were calculated beforehand in the DFT code, with the same PAW files. A threshold shift is the vacuum step of a blank, which is the same stack with a layer of HfO₂, less this stack's.", "check_against_measurements": "This method missed its check: for six elements, differences between mean shifts were 0.32 V off, where 0.25 was allowed and predicting no change gives 0.44. That supports a large change's direction, and not its size. The other quantities are unchecked. No measured shift was compared for Po.", "limits": "There is no silicon channel, gate metal or fixed charge, and the layer was put at the interface by hand. The potentials have no explicit long-range electrostatics. PET-MAD's energies favour large dipoles more than r²SCAN's do, so it probably exaggerates differences between layers. The slab's free faces can set its gap. The melt's height is fixed by an assumed volume for each oxide, which the added thickness mostly repeats.", "note": "This is one small glass. Its step scatters from glass to glass by 0.6 to 1.2 V, depending on the layer, so only the mean of many is a prediction. A state's shares are as the DFT code divides it among the atoms, and another division would give other shares.", "zero_of_the_shifts": "The blank only adds HfO₂ to HfO₂, which should shift nothing, yet its vacuum step lies 0.26 ± 0.05 V from that of the stack with no layer, for an unknown cause. So the zero of these shifts is unsure by about that much, and those from the blank were mostly more negative than the measured ones.", "threshold_shift_of_all_cells_V": {"mean": -0.697, "standard_error": 0.066, "cells": 127, "mean_from_the_stack_with_no_layer": -0.438}, "r2SCAN": {"vacuum_step_hafnia_less_silica_eV": -1.398, "slab_gap_eV": 3.843, "highest_filled_state_shares": {"O": 0.86, "Si": 0.02, "Hf": 0.02, "La": 0.0, "Po": 0.1}, "lowest_empty_state_shares": {"O": 0.47, "Si": 0.01, "Hf": 0.04, "La": 0.01, "Po": 0.47}, "threshold_shift_V": -0.292, "largest_force_left_eV_per_angstrom": 0.048, "dopants": {"La": {"effective_coordination_number": 6.06, "oxygen_bond_angstrom": 2.437, "share_of_its_oxygens_on_Si": 0.73, "share_of_its_oxygens_on_Hf": 0.27}, "Po": {"effective_coordination_number": 4.22, "oxygen_bond_angstrom": 2.119, "share_of_its_oxygens_on_Si": 0.32, "share_of_its_oxygens_on_Hf": 0.55}}, "Si_O_Si_bridges": 41, "oxygens_on_one_Si": 14, "O_O_bonds": 0}, "structure_from_the_learned_potentials": {"cell_angstrom": [10.5, 10.5, 30.0], "elements": "O O O O O O O O O Si O O Si Si O Si Si Si O O O O O O O Si O O O O O Si O O O O O O O O O O Si Si Si O Si O O O Si O O O Si Si O O Si Si Si O Si O Si Si O O Si O Si Si O Hf O O O O O O O Hf Hf O O O Hf Hf O Hf O O O Hf Hf O Hf O O O Hf O O O O O O Hf O O O O Hf O O Hf O Hf Hf O O O O Hf O Hf O O O O O Hf O Hf Hf O Hf Hf O Hf O Hf O O La O O Po Po O O O O O O O O O Po Po O O Po O O Po La", "tags": "10010001001010111010110111011000110111100011001000000010111011111011000022212112122111212112221111111212121121222111112212211211122222122122212211111111111111111111111", "positions_angstrom": [[0.261, 1.9, 9.973], [7.977, 2.748, 7.058], [0.426, 9.484, 7.641], [8.731, 0.38, 11.105], [2.584, 2.646, 5.931], [4.185, 0.449, 6.392], [9.515, 9.741, 5.454], [10.197, 9.354, 12.687], [2.039, 4.202, 7.957], [7.746, 1.691, 8.254], [9.62, 6.329, 12.733], [6.371, 1.012, 7.797], [1.826, 1.493, 9.678], [0.568, 9.525, 6.014], [7.027, 6.044, 12.512], [5.39, 5.447, 9.765], [9.318, 9.405, 11.346], [9.56, 9.828, 8.428], [5.962, 9.626, 10.718], [1.297, 8.131, 5.517], [8.555, 6.026, 10.339], [3.64, 8.532, 10.18], [8.597, 4.931, 5.817], [9.317, 5.336, 19.532], [7.965, 2.353, 9.734], [8.382, 6.632, 11.81], [0.085, 3.268, 6.429], [6.506, 7.135, 14.87], [6.961, 3.762, 18.906], [8.351, 9.051, 7.673], [9.152, 0.88, 8.258], [5.559, 10.349, 7.05], [2.087, 5.242, 10.288], [5.929, 9.414, 13.404], [2.138, 6.81, 7.692], [2.003, 0.091, 10.504], [9.896, 9.124, 9.849], [2.787, 2.663, 10.324], [8.158, 8.258, 11.605], [9.245, 4.48, 8.401], [2.243, 1.184, 8.083], [7.773, 6.522, 7.768], [10.135, 4.955, 18.147], [3.415, 4.756, 13.968], [9.147, 3.828, 6.892], [1.614, 5.299, 5.634], [3.1, 4.12, 11.017], [8.038, 7.598, 5.431], [1.598, 0.23, 5.681], [6.657, 4.666, 9.028], [1.607, 3.85, 6.439], [4.051, 5.562, 8.951], [10.165, 6.702, 6.797], [6.602, 9.758, 5.91], [5.555, 10.369, 12.114], [1.216, 6.734, 6.357], [9.314, 2.658, 12.067], [3.987, 0.675, 15.992], [5.196, 8.584, 9.731], [2.69, 1.112, 6.514], [6.473, 5.734, 14.008], [8.111, 7.533, 18.019], [9.25, 1.87, 10.67], [5.807, 7.056, 9.93], [2.84, 9.437, 11.278], [8.066, 5.465, 8.948], [4.723, 4.539, 10.972], [6.102, 1.343, 12.262], [8.619, 6.443, 6.395], [5.19, 9.317, 8.282], [2.451, 5.576, 8.705], [8.099, 9.102, 6.061], [5.556, 4.0, 22.752], [4.086, 7.501, 24.139], [2.791, 2.254, 24.514], [7.104, 5.736, 20.937], [5.233, 9.25, 24.564], [0.106, 6.259, 17.322], [1.268, 2.162, 15.715], [8.086, 4.002, 22.562], [2.215, 0.495, 18.261], [6.673, 5.75, 23.042], [1.422, 2.254, 23.039], [2.188, 9.016, 15.304], [10.003, 7.804, 19.819], [9.426, 7.946, 15.488], [1.423, 9.252, 23.037], [7.949, 7.343, 20.115], [10.484, 2.25, 24.566], [5.331, 9.484, 19.705], [6.191, 5.458, 17.015], [2.792, 9.255, 24.511], [2.79, 5.756, 24.513], [4.086, 0.5, 24.142], [8.16, 3.977, 20.439], [6.845, 2.268, 20.989], [2.109, 4.0, 20.262], [9.272, 2.316, 20.05], [4.397, 0.911, 20.195], [3.889, 3.771, 19.605], [6.138, 7.373, 17.078], [2.836, 7.502, 22.554], [3.457, 8.957, 20.112], [5.231, 5.75, 24.564], [1.604, 2.172, 20.869], [8.041, 5.753, 24.518], [9.408, 10.444, 18.916], [6.188, 0.681, 16.792], [0.306, 4.003, 22.752], [7.151, 9.237, 20.841], [0.307, 7.503, 22.751], [10.485, 9.252, 24.564], [9.337, 7.502, 24.144], [9.136, 4.029, 17.266], [4.954, 9.776, 17.799], [7.139, 3.719, 16.727], [4.28, 7.805, 16.436], [3.01, 9.35, 17.049], [4.085, 4.0, 24.142], [8.086, 0.502, 22.56], [1.835, 8.145, 18.218], [8.042, 2.254, 24.519], [8.088, 7.501, 22.56], [2.477, 0.395, 20.269], [1.614, 5.847, 20.859], [6.674, 2.252, 23.044], [6.646, 0.608, 19.024], [1.173, 9.504, 20.981], [6.467, 2.114, 15.325], [2.836, 0.502, 22.556], [5.558, 0.502, 22.752], [9.339, 0.501, 24.143], [0.308, 0.502, 22.748], [1.421, 5.754, 23.038], [5.423, 2.537, 19.486], [5.233, 2.251, 24.569], [6.674, 9.252, 23.042], [8.177, 0.651, 20.368], [5.56, 7.501, 22.751], [9.336, 4.001, 24.146], [8.042, 9.254, 24.517], [1.568, 7.764, 20.141], [2.834, 4.002, 22.558], [10.483, 5.752, 24.567], [3.984, 8.062, 14.106], [6.934, 9.387, 16.078], [7.991, 1.71, 17.195], [7.858, 8.934, 14.283], [9.982, 8.221, 17.496], [5.346, 2.486, 17.484], [8.349, 0.513, 13.985], [7.247, 4.555, 14.767], [2.512, 6.018, 14.363], [0.967, 4.108, 18.613], [4.878, 5.497, 13.742], [2.821, 4.077, 12.608], [6.007, 7.64, 19.157], [10.09, 0.156, 16.14], [3.079, 2.392, 16.588], [7.532, 2.453, 13.48], [3.922, 10.251, 12.221], [2.239, 8.384, 12.323], [9.94, 1.565, 17.706], [9.318, 2.69, 14.75], [3.702, 3.598, 15.056], [10.486, 1.129, 14.33], [0.669, 7.422, 13.861]]}, "structure_after_r2SCAN": {"cell_angstrom": [10.5, 10.5, 30.0], "elements": "O O O O O O O O O Si O O Si Si O Si Si Si O O O O O O O Si O O O O O Si O O O O O O O O O O Si Si Si O Si O O O Si O O O Si Si O O Si Si Si O Si O Si Si O O Si O Si Si O Hf O O O O O O O Hf Hf O O O Hf Hf O Hf O O O Hf Hf O Hf O O O Hf O O O O O O Hf O O O O Hf O O Hf O Hf Hf O O O O Hf O Hf O O O O O Hf O Hf Hf O Hf Hf O Hf O Hf O O La O O Po Po O O O O O O O O O Po Po O O Po O O Po La", "tags": "10010001001010111010110111011000110111100011001000000010111011111011000022212112122111212112221111111212121121222111112212211211122222122122212211111111111111111111111", "positions_angstrom": [[0.239, 2.002, 9.95], [7.977, 2.748, 7.058], [0.426, 9.484, 7.641], [8.717, 0.455, 11.073], [2.584, 2.646, 5.931], [4.185, 0.449, 6.392], [9.515, 9.741, 5.454], [10.126, 9.495, 12.716], [2.039, 4.202, 7.957], [7.746, 1.691, 8.254], [9.606, 6.479, 12.744], [6.371, 1.012, 7.797], [1.798, 1.564, 9.659], [0.568, 9.525, 6.014], [7.007, 6.21, 12.498], [5.393, 5.472, 9.765], [9.31, 9.492, 11.337], [9.56, 9.828, 8.428], [5.951, 9.704, 10.709], [1.297, 8.131, 5.517], [8.533, 6.059, 10.346], [3.628, 8.615, 10.222], [8.597, 4.931, 5.817], [9.246, 5.801, 19.483], [7.946, 2.394, 9.712], [8.377, 6.743, 11.791], [0.085, 3.268, 6.429], [6.444, 7.449, 14.839], [6.875, 4.24, 18.875], [8.351, 9.051, 7.673], [9.152, 0.88, 8.258], [5.559, 10.349, 7.05], [2.075, 5.286, 10.287], [5.859, 9.667, 13.376], [2.138, 6.81, 7.692], [1.918, 0.154, 10.476], [9.908, 9.16, 9.863], [2.766, 2.715, 10.353], [8.14, 8.358, 11.585], [9.245, 4.48, 8.401], [2.243, 1.184, 8.083], [7.773, 6.522, 7.768], [10.06, 5.412, 18.106], [3.383, 5.032, 13.934], [9.147, 3.828, 6.892], [1.614, 5.299, 5.634], [3.096, 4.183, 11.026], [8.038, 7.598, 5.431], [1.598, 0.23, 5.681], [6.657, 4.666, 9.028], [1.607, 3.85, 6.439], [4.051, 5.562, 8.951], [10.165, 6.702, 6.797], [6.602, 9.758, 5.91], [5.534, 10.562, 12.038], [1.216, 6.734, 6.357], [9.262, 2.746, 12.048], [3.837, 1.067, 15.962], [5.182, 8.631, 9.749], [2.69, 1.112, 6.514], [6.398, 6.044, 13.986], [8.039, 8.036, 18.016], [9.233, 1.947, 10.654], [5.773, 7.093, 9.942], [2.825, 9.577, 11.267], [8.066, 5.465, 8.948], [4.728, 4.576, 10.988], [6.153, 1.516, 12.168], [8.619, 6.443, 6.395], [5.19, 9.317, 8.282], [2.451, 5.576, 8.705], [8.099, 9.102, 6.061], [5.461, 4.564, 22.743], [3.991, 8.064, 24.13], [2.696, 2.817, 24.505], [7.032, 6.284, 20.916], [5.138, 9.814, 24.556], [-0.006, 6.721, 17.265], [1.204, 2.647, 15.642], [7.991, 4.566, 22.553], [2.078, 0.989, 18.25], [6.578, 6.314, 23.034], [1.327, 2.817, 23.03], [2.094, 9.332, 15.35], [9.915, 8.305, 19.809], [9.375, 8.417, 15.466], [1.328, 9.816, 23.028], [7.852, 7.902, 20.12], [10.389, 2.814, 24.557], [5.229, 9.994, 19.688], [6.169, 5.886, 17.012], [2.697, 9.819, 24.503], [2.695, 6.32, 24.504], [3.991, 1.064, 24.133], [8.051, 4.513, 20.418], [6.741, 2.81, 20.97], [2.041, 4.536, 20.244], [9.162, 2.841, 20.004], [4.305, 1.419, 20.169], [3.798, 4.257, 19.547], [6.109, 7.794, 17.081], [2.741, 8.066, 22.546], [3.346, 9.479, 20.072], [5.136, 6.313, 24.556], [1.522, 2.721, 20.852], [7.946, 6.317, 24.51], [9.319, 10.941, 18.933], [6.133, 1.078, 16.761], [0.211, 4.567, 22.744], [7.047, 9.777, 20.841], [0.212, 8.066, 22.743], [10.39, 9.816, 24.556], [9.242, 8.066, 24.136], [9.075, 4.46, 17.229], [4.854, 10.276, 17.794], [7.068, 4.12, 16.697], [4.233, 8.239, 16.496], [2.926, 9.775, 17.05], [3.99, 4.563, 24.134], [7.991, 1.066, 22.551], [1.691, 8.613, 18.22], [7.948, 2.818, 24.511], [7.993, 8.065, 22.552], [2.38, 0.937, 20.254], [1.538, 6.377, 20.845], [6.579, 2.816, 23.036], [6.561, 1.1, 19.016], [1.075, 10.055, 20.967], [6.39, 2.381, 15.232], [2.741, 1.066, 22.547], [5.463, 1.066, 22.744], [9.244, 1.064, 24.134], [0.212, 1.066, 22.74], [1.326, 6.317, 23.03], [5.337, 3.023, 19.433], [5.138, 2.815, 24.56], [6.579, 9.815, 23.033], [8.073, 1.182, 20.367], [5.465, 8.065, 22.743], [9.241, 4.565, 24.137], [7.947, 9.818, 24.509], [1.469, 8.295, 20.161], [2.739, 4.566, 22.549], [10.388, 6.316, 24.558], [3.932, 8.35, 14.143], [6.862, 9.765, 16.05], [7.91, 2.145, 17.178], [7.811, 9.267, 14.253], [9.919, 8.686, 17.497], [5.272, 2.905, 17.43], [8.323, 0.806, 13.951], [7.124, 4.848, 14.755], [2.46, 6.27, 14.353], [0.9, 4.577, 18.579], [4.808, 5.836, 13.668], [2.812, 4.24, 12.626], [5.923, 8.154, 19.148], [10.038, 0.62, 16.186], [2.998, 2.794, 16.563], [7.458, 2.703, 13.416], [3.902, 10.505, 12.098], [2.235, 8.599, 12.395], [9.843, 2.041, 17.731], [9.206, 3.066, 14.713], [3.748, 3.946, 15.071], [10.415, 1.541, 14.365], [0.59, 7.642, 13.92]]}, "run_times": ["melt and quench of 2 cells with the learned potential PET-MAD, 64 runs (167 atoms): 2,121 to 5,614 s each on 4 vCPUs (AMD EPYC, Intel Xeon).", "r²SCAN relaxation, 128 runs (167 atoms): 525 to 2,650 s each on 16 vCPUs (AMD EPYC, Intel Xeon).", "HSE06 single point, 4 runs (167 atoms): 605 to 1,013 s each on 16 vCPUs (AMD EPYC)."]}